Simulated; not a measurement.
{"material": "amorphous Al₅₈Si₄₂ oxynitride with 50% N", "nominal_atomic_percent": {"Al": 24.49, "N": 28.89, "O": 28.89, "Si": 17.74}, "how_its_cells_were_made": "The learned potential PET-MAD-S 1.6 cooled 6 melts of about 99 atoms (starting temperature 3700 to 4200 K) at 81 to 93 K/ps, with its pressure corrected to DFT's, to 45% of their starting temperature, and then to 300 K in a few ps. VASP, in r²SCAN+rVV10 without spin, then relaxed each glass's atoms and volume at 0 K. Springs kept the hot anions from pairing. So fast a quench leaves more disorder than a real glass has, and the composition may really crystallise or unmix.", "cell": "Number 1 of 6. One cell's values scatter about the glass's.", "atoms_in_the_cell": {"Al": 24, "N": 28, "O": 28, "Si": 17}, "structure": {"method": "A learned potential's quench, last relaxed in r²SCAN+rVV10 by our DFT code.", "cubic_cell_side_angstrom": 10.265, "positions_angstrom": {"Al": [[3.73, 8.11, 6.8], [8.47, 0.07, 7.8], [7.89, 3.76, 4.7], [3.9, 5.22, 1.44], [10.17, 1.81, 4.89], [2.21, 6.72, 3.04], [9.46, 7.62, 6.08], [2.95, 1.73, 1.47], [0.96, 9.88, 6.93], [8.79, 3.14, 7.43], [2.07, 6.15, 6.93], [7.99, 5.7, 9.12], [2.76, 2.74, 4.24], [7.42, 1.47, 9.84], [2.17, 7.11, 9.91], [4.86, 0.33, 3.32], [0.16, 1.25, 9.5], [4.88, 6.64, 8.9], [4.25, 9.22, 0.6], [5.9, 4.28, 9.97], [4.84, 8.07, 3.56], [2.72, 0.13, 4.96], [0.52, 5.01, 8.8], [1.66, 2.53, 7.15]], "N": [[5.36, 7.93, 10.14], [8.85, 1.72, 8.65], [4.08, 0.72, 0.4], [9.73, 8.96, 7.5], [2.19, 6.05, 1.23], [8.18, 7.46, 9.46], [2.91, 1.83, 5.94], [7.36, 3.62, 6.44], [5.96, 2.5, 9.75], [0.06, 9.78, 2.29], [4.11, 4.99, 9.75], [1.95, 4.42, 7.67], [0.98, 2.88, 3.97], [4.85, 0.8, 7.76], [0.52, 6.8, 9.26], [5.55, 8.25, 6.99], [0.64, 0.06, 5.06], [7.71, 8.79, 1.58], [4.64, 3.66, 7.23], [6.32, 5.44, 8.44], [3.16, 7.12, 8.28], [7.28, 0.11, 6.42], [3.25, 1.23, 3.24], [10.01, 9.56, 10.1], [7.04, 9.91, 9.08], [4.06, 6.44, 3.22], [5.73, 5.72, 5.62], [6.55, 7.91, 4.21]], "O": [[2.54, 9.33, 6.51], [3.21, 2.52, 8.98], [3.82, 4.09, 4.46], [2.36, 8.76, 0.56], [0.63, 6.8, 6.32], [1.38, 1.11, 0.64], [7.88, 6.32, 2.46], [2.77, 3.58, 1.62], [3.33, 6.61, 5.74], [4.21, 9.41, 4.64], [8.38, 1.91, 4.68], [8.43, 1.15, 1.0], [9.3, 4.73, 4.62], [5.55, 1.84, 5.31], [7.71, 4.69, 0.38], [9.17, 4.67, 8.29], [1.46, 5.56, 4.02], [10.25, 2.62, 6.51], [7.93, 6.99, 6.41], [7.26, 3.82, 3.08], [1.7, 8.3, 3.6], [6.57, 0.46, 3.58], [0.86, 3.86, 10.07], [5.63, 4.92, 1.48], [1.2, 0.99, 8.08], [0.07, 4.53, 2.13], [9.23, 8.2, 4.14], [4.75, 9.17, 2.25]], "Si": [[4.25, 5.59, 4.73], [1.38, 4.49, 1.2], [9.71, 8.09, 9.07], [6.98, 8.45, 10.15], [6.99, 1.03, 5.03], [4.59, 1.58, 9.33], [7.23, 4.93, 1.95], [6.05, 9.84, 7.53], [0.35, 4.43, 3.77], [6.09, 4.59, 6.93], [0.35, 9.15, 3.82], [6.48, 7.28, 5.81], [3.49, 4.06, 8.48], [1.09, 9.75, 0.92], [7.77, 7.83, 3.07], [4.51, 2.05, 6.56], [8.92, 9.93, 1.32]]}}, "density": {"method": "The volume that VASP's r²SCAN+rVV10 gave after the learned potential's quench.", "known_error": "It was 4% from the measured density (root mean square) in 45 oxide glasses and dense films.", "g_per_cm3": 3.02}, "thermal_conductivity": {"method": "Calculated by the harmonic theory of Allen and Feldman, in r²SCAN+rVV10 without spin, by our plane-wave PAW DFT code. That relaxed the cell's atoms again at its volume, to 0.003 eV/Å, and found its force constants by perturbation theory, at 500 eV and Γ. They were interpolated to 4×4×4 wavevectors, with the long-ranged forces of the Born charges. A mode's diffusivity sums its couplings to the others by the heat flux, and we gave that sum's delta function a Gaussian's standard deviation of 1.7 meV, which is four spacings of the lower half of the modes. The modes have Bose–Einstein statistics, and the structure is frozen at every temperature. Anharmonicity, the long free paths of sound waves, any electrons' heat and a film's interfaces are left out.", "known_error": "It usually reads low, and it failed its check on films. For about 55 bulk oxide glasses at room temperature, it gave a median 0.8 of the measured value, and 0.65 to 1.1 for eight in ten. About a quarter of those were measured as diffusivities, which we multiplied by our own heat capacities. For 19 oxide and nitride films the median was 0.8 too, but that range was 0.5 to 1.6, and it predicted the changes between one laboratory's films no better than assuming none. In–Zn and In–Ga–Zn oxides read 0.45 to 0.75, and no oxide of Hf or Zr could be checked. Other temperatures are nearly unchecked, and the cold values can be much lower still, as Si₃N₄'s was at 100 K.", "cautions": ["Some of these results are doubtful; see the notes after them."], "at_300_k_w_per_m_k": 1.3, "along_x_y_and_z_at_300_k_w_per_m_k": [1.49, 1.22, 1.18], "by_temperature_w_per_m_k": {"100 K": 0.497, "150 K": 0.791, "200 K": 1.01, "250 K": 1.18, "300 K": 1.3, "400 K": 1.46, "500 K": 1.56, "600 K": 1.62}, "notes_on_the_results": {"cautions": ["In this cell, halving or doubling the Gaussian changes the value at 100 K by 12%."]}}, "dielectric_response": {"method": "Perturbation theory in r²SCAN+rVV10 by our DFT code, on a shifted 2×2×2 mesh, with the ions' part from the harmonic modes at Γ. One soft mode can dominate that part in a cell.", "known_error": "These weren't themselves checked against measurements. In 356 oxide cells both constants were a median 2% above those of a method in VASP, whose static constant erred by about 25% against measured oxides. That one was 1.6 to 1.8 times too high for five of nine films with much La or Zr, and only 0.4 to 0.6 of the four highest measured constants, those of Nb₂O₅, SrTa₂O₆, LaLuO₃ and a bismuth borate.", "electronic_dielectric_constant": 3.41, "static_dielectric_constant": 8.65, "mean_born_charges_e": {"Al": 2.72, "N": -2.33, "O": -1.94, "Si": 3.18}}, "run_times": ["r²SCAN+rVV10 relaxation, perturbation theory with a field and Allen–Feldman sums in our DFT code (97 atoms): 319 s on 16 vCPUs (AMD EPYC)."]}